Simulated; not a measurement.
{"formula": "FeCuZn", "space_group": "I4mm", "property": "optical response and colour of a metal", "method": {"name": "r²SCAN", "program": "dft", "known_error": "In our tests on 21 metals, its reflectance near 633 nm missed the measured one by 4 percentage points in the median, but by 19 to 28 in copper, TiN and AuAl₂, and in an earlier test by 38 in VN."}, "notes": ["The spectrum is that of independent particles, without local fields or spin–orbit coupling. The free electrons' damping isn't calculated, but taken as 0.1 eV. The transitions between bands are smeared by 0.1 eV, and their lifetimes, which would smooth peaks and dips, are left out.", "A reflectance is a flat surface's at normal incidence, and the colour is that of its mirror reflection in daylight. They and ε are means over polarisations. The film is free-standing and has that mean ε, and the sunlight is AM1.5G. The sphere is far smaller than the wavelength, and a value for a range is a mean over photon energy. The dip is the lowest clear local minimum from 390 to 750 nm, and its place is only rough.", "r²SCAN puts the filled d bands of Cu too high, so any transitions from them begin too low, in a true metal by some tenths of an eV. These are the figures of the magnetic order that is given, and can change much with that order. The plasma energy and colour can be far off if the moments are false.", "The lowest plasmon is taken as the first energy at which ε₁ rises through zero with an ε₂ under 2, or under 5 if that zero is sharp. The strongest peak of energy loss can lie far higher. Over 8 eV ε₁ often grazes zero, so the plasmon can be many eV wide, and another zero could have counted. Its energy hasn't been tested against measurement.", "The remaining notes are on the crystal's structure and ground state.", "r²SCAN puts the magnetic metals Cr, Fe and Co too low in energy beside many of their compounds, so one that has been made can seem unstable, most of all where that element is among its competing phases.", "r²SCAN can give a metal moments that are too large, or that the real one lacks, and can choose the wrong order."], "structure": {"cell": {"a": 2.589, "c": 11.003}, "sites": [["Fe", "2a", 0, 0, 0], ["Cu", "2a", 0, 0, 0.3363], ["Zn", "2a", 0, 0, 0.6709]], "relaxed_in": "r²SCAN", "starting_structure": "a calculated one from the Alexandria database"}, "values": {"unscreened_plasma_energy_of_free_electrons_eV": 7.03, "polarisation_of_plasmon_and_onset": "none, as they are those of the mean ε", "lowest_plasmon_eV": 12.71, "interband_onset_eV": null, "reflectance_percent": {"450 nm": 48, "550 nm": 50, "633 nm": 63, "650 nm": 65}, "permittivity_at_633_nm": {"ε1": -8.1, "ε2": 11}, "dip_in_reflectance": {"wavelength_nm": 410, "reflectance_percent": 42}, "interband_ε2": {"0.5 eV": 67, "0.75 eV": 36, "1 eV": 22, "1.25 eV": 13, "1.5 eV": 12, "2 eV": 9.7, "3 eV": 10, "5 eV": 6.7}, "plasmonic_quality_−ε1/ε2_at_633_nm": 0.76, "colour_CIELAB": {"L*": 77, "a*": 9, "b*": 6, "C*": 11}, "sunlight_absorbed_by_an_opaque_piece_percent": 32, "daylight_through_a_10_nm_film_percent": 40, "width_of_hyperbolic_range_eV": 0.0, "absorption_of_a_small_sphere_in_water_um2_per_um3": {"400 to 700 nm": 23, "700 to 1350 nm": 4.3}, "mean_interband_ε2_from_800_to_2500_nm": 27}, "ground_state": {"method": "r²SCAN", "program": "dft", "energy_above_hull_meV_per_atom": 91, "magnetic_order": "ferromagnetic"}, "notes_on_the_results": {"notes": ["The mean ε₁ first rises through zero at 2.96 eV, but with an ε₂ of 10 that is too damped to count as a plasmon. The lowest zero that is sharp, or has little loss, is the plasmon at 12.71 eV.", "Up to 8 eV, the mean ε₂ of the transitions between bands has a local peak of 13 at 3.8 eV. It is already over 1 at 0.3 eV, the lowest energy that is looked at, so no onset is given. A clear window, in which it stays under 1 just above the plasmon, is looked for only where the plasmon lies under 5 eV.", "At 633 nm, depending on the polarisation, it reflects 61% across c and 67% along c, a contrast of 6 points.", "Between 0.5 and 5 eV, a small sphere of it in water absorbs with its most prominent peak at 2.28 eV, where its cross-section for each volume is 26 μm² per μm³ and ε is −4.5 + 8.3i for the polarisation that absorbs most. By 5 eV that cross-section has risen further, to 73. The sphere's plasmon needs ε₁ near −3.5 and a small ε₂.", "From 3.17 eV to 3.67 eV, ε₁ is negative for one polarisation and positive for another, and that is the widest of several such stretches. But to count as hyperbolic it has to be larger in size than ε₂ in both, and no such range is 0.05 eV wide. Within that stretch it comes nearest at 3.62 eV, where ε is −0.76 + 12i across c and 0.89 + 15i along c."]}, "run_times": {"this_property": ["r²SCAN single point with independent-particle optics (3 atoms, 6,400 k-points, 3,200-point k-mesh for the optics, 44 bands, k·p interpolation between the k-points, spin-polarised): 3.3 min on 4 vCPUs (Intel Xeon)."]}}